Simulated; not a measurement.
{"formula": "Zr2BrCl3", "space_group": "P-6m2", "property": "orbital make-up of the electronic states", "method": {"name": "r²SCAN+rVV10, with Löwdin's projections of the states", "program": "our DFT code", "known_error": "In our tests on 61 crystals, our DFT code and VASP agreed within 0.05 eV on a centre and 1 point on a share nine times in ten, but another choice of orbitals often changes a share by 10 to 60% of itself, and typically moves a centre by 0.1 eV, or by 0.3 for an early metal's d and 0.7 for a metal's p."}, "notes": ["Our DFT code projects the states on free atoms' orbitals, made orthogonal by Löwdin's method, and our own script averages over energy, so counts and shares are approximate.", "A shell's centre is the mean energy of the middle 80% of its filled states, over all its element's atoms, and its marks are the means around their 10% and 90% points. Its count includes its share of the bonds, so a formally empty shell has one too.", "Energies are from the valence-band top, and states are counted down to −17 eV. A shell may have gaps between its marks, so its centre is a mean and needn't be a level. Weight in a distant band can pull a mark far out, and the centre too.", "The shares of the highest filled and the lowest empty state are means over any states that are degenerate with them. Those within 0.3 eV can differ, since a flatter band nearby can outweigh that state.", "The rest of the states lies in shells that aren't named, such as most elements' outer s, or in no orbital, as between the atoms. Most metals' empty p shells aren't projected on, so their neighbours' counts and shares take in part of that weight.", "These states are calculated without spin–orbit coupling, which would split Br 4p."], "caution": "The crystal's structure or ground state is in some doubt; see the notes after the results.", "structure": {"cell": {"a": 3.426, "c": 26.33}, "sites": [["Zr", "1a", 0, 0, 0], ["Zr", "1b", 0, 0, 0.5], ["Zr", "2h", "1/3", "2/3", 0.2445], ["Br", "2h", "1/3", "2/3", 0.4288], ["Cl", "2g", 0, 0, 0.1801], ["Cl", "2g", 0, 0, 0.309], ["Cl", "2h", "1/3", "2/3", 0.0645]], "relaxed_in": "r²SCAN+rVV10", "starting_structure": "a calculated one from the Alexandria database"}, "values": {"filled_shells": {"Zr 4d": {"electrons_per_atom": 2.9, "centre_eV": -2.98, "lower_mark_eV": -7.1, "upper_mark_eV": -0.8}, "Br 4p": {"electrons_per_atom": 5.2, "centre_eV": -5.29, "lower_mark_eV": -6.9, "upper_mark_eV": -3.8}, "Cl 3p": {"electrons_per_atom": 5.3, "centre_eV": -6.22, "lower_mark_eV": -7.5, "upper_mark_eV": -5.2}}, "shares_within_0.3_eV_of_the_valence_band_top_percent": {"Zr 4d": 86, "Br 4p": 7, "the rest": 7}, "shares_within_0.3_eV_of_the_conduction_band_bottom_percent": {"Zr 4d": 75, "Cl 3p": 14, "Br 4p": 3, "the rest": 7}, "shares_of_the_highest_filled_state_percent": {"Zr 4d": 87, "Br 4p": 6, "the rest": 6}, "shares_of_the_lowest_empty_state_percent": {"Zr 4d": 73, "Cl 3p": 12, "Br 4p": 6, "the rest": 9}}, "ground_state": {"method": "r²SCAN+rVV10", "program": "our DFT code", "energy_above_hull_meV_per_atom": 8, "magnetic_order": "none"}, "notes_on_the_results": {"notes": ["The remaining notes are on the crystal's structure and ground state.", "The crystal's relaxation began in space group P3m1 with 12 atoms in the primitive cell, and ended within 0.03 Å of the higher symmetry of space group P-6m2.", "At its size, the gap in r²SCAN+rVV10 is typically 20 to 40% too narrow, by our tests, and can be under half the real one."]}, "run_times": {"this_property": ["Our DFT code, r²SCAN+rVV10 single point with density of states (12 atoms, 300 k-points, 1,083-point k-mesh for the density of states): 41 s on 16 vCPUs (Intel Xeon)."]}}